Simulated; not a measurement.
{"material": "amorphous SiO₂/largely crystalline HfO₂ with an oxide layer of 50% Dy and 50% Mg", "family": "dipole layers between amorphous silica and largely crystalline hafnia", "design": {"dopant": "Mg", "codopant": "Dy", "share": 50}, "added_cations_1e14_per_cm2": {"Dy": 3.63, "Mg": 3.63}, "method": "Learned potentials made this structure. NEP89 quenched the two films, and PET-MAD relaxed them, and then, with every mass set to 25 u, melted the middle of the stack at 5000 K, held it at 3200 K for 4.5 ps, cooled it to 1400 K in 9 ps and then to 100 K, and relaxed it. r²SCAN in our DFT code at 500 eV (PAW, Γ point, dipole correction) then relaxed it for up to 12 steps, towards 0.12 eV/Å. Atoms tagged 0 stayed where the potentials put them, and those tagged 2 moved as one body. The undoped stacks' and crystalline oxides' values were calculated beforehand in our DFT code, with the same PAW files. A threshold shift is the vacuum step of a blank, which is the same stack with a layer of HfO₂, less this stack's. The learned potential is poor for open 4f shells, so it melted Y in place of Dy, and only the DFT relaxation tells the two apart. There Dy is trivalent, with its 4f electrons held in the core, so their levels are left out of the gap.", "check_against_measurements": "This method missed its check: for six elements, differences between mean shifts were 0.32 V off, where 0.25 was allowed and predicting no change gives 0.44. That supports a large change's direction, and not its size. The other quantities are unchecked. Measured with Dy alone, in other stacks: about −0.25 V from a 1 nm cap, of which an unknown share reached the interface (Van Elshocht et al., Journal of Vacuum Science and Technology B 27, 209, 2009).", "limits": "There is no silicon channel, gate metal or fixed charge, and the layer was put at the interface by hand. The potentials have no explicit long-range electrostatics. PET-MAD's energies favour large dipoles more than r²SCAN's do, so it probably exaggerates differences between layers. The slab's free faces can set its gap. The melt's height is fixed by an assumed volume for each oxide, which the added thickness mostly repeats.", "note": "This is one small glass. Its step scatters from glass to glass by 0.6 to 1.2 V, depending on the layer, so only the mean of many is a prediction. A state's shares are as our DFT code divides it among the atoms, and another division would give other shares.", "caution": "Some of these results are doubtful; see the notes after them.", "zero_of_the_shifts": "The blank only adds HfO₂ to HfO₂, which should shift nothing, yet its vacuum step lies 0.26 ± 0.05 V from that of the stack with no layer, for an unknown cause. So the zero of these shifts is unsure by about that much, and those from the blank were mostly more negative than the measured ones.", "threshold_shift_of_all_cells_V": {"mean": -0.388, "standard_error": 0.078, "cells": 128, "mean_from_the_stack_with_no_layer": -0.124}, "r2SCAN": {"vacuum_step_hafnia_less_silica_eV": 0.235, "slab_gap_eV": 3.617, "highest_filled_state_shares": {"O": 0.95, "Si": 0.0, "Hf": 0.05, "Dy": 0.0, "Mg": 0.0}, "lowest_empty_state_shares": {"O": 0.67, "Si": 0.15, "Hf": 0.01, "Dy": 0.02, "Mg": 0.15}, "threshold_shift_V": -2.093, "largest_force_left_eV_per_angstrom": 0.06, "dopants": {"Dy": {"effective_coordination_number": 5.47, "oxygen_bond_angstrom": 2.274, "share_of_its_oxygens_on_Si": 0.32, "share_of_its_oxygens_on_Hf": 0.79}, "Mg": {"effective_coordination_number": 3.62, "oxygen_bond_angstrom": 1.995, "share_of_its_oxygens_on_Si": 0.71, "share_of_its_oxygens_on_Hf": 0.29}}, "Si_O_Si_bridges": 41, "oxygens_on_one_Si": 14, "O_O_bonds": 0}, "structure_from_the_learned_potentials": {"cell_angstrom": [10.5, 10.5, 29.0], "elements": "O O Si O Si O O O O O Si Si O O O O O O O Si O O Si O O O O O Si O O O O Si O Si O Si O O Si O O O Si O O O Si O Si Si Si Si Si O O O O O O O O O Si Si Si Si O Si O Si Hf O O O Hf Hf O O O O O O Hf Hf O O O O O O O O O O O O O O O Hf Hf O O Hf Hf O O Hf Hf O O O Hf O O Hf Hf Hf O Hf O O O O O Hf O O Hf Hf O Hf O O O O Hf Hf O O Hf Hf Dy O O Dy O O O O O Mg Mg Dy Dy O Mg O Mg O", "tags": "000100110111100000111011001101010000010101100100101111111100111110000000112212212121222121111221222222112111122221221122112121122211211112121112111111111111111111", "positions_angstrom": [[3.497, 2.172, 6.439], [4.709, 10.22, 8.766], [0.591, 2.062, 8.801], [7.425, 2.495, 9.639], [2.102, 1.363, 6.449], [1.678, 7.81, 5.342], [0.83, 2.14, 10.402], [4.456, 1.129, 16.114], [9.574, 1.588, 8.458], [8.61, 0.167, 10.502], [6.935, 4.027, 9.891], [0.533, 3.097, 16.211], [5.639, 3.98, 10.85], [1.025, 2.388, 5.784], [9.637, 4.157, 6.532], [4.038, 8.484, 5.994], [7.383, 0.137, 8.408], [5.687, 0.768, 6.599], [4.91, 8.13, 10.836], [4.257, 4.507, 11.504], [0.132, 5.728, 10.288], [10.448, 8.305, 9.074], [4.552, 1.022, 9.767], [8.234, 4.79, 10.42], [1.365, 6.654, 7.722], [8.922, 6.267, 8.153], [8.325, 7.322, 10.543], [2.356, 7.857, 10.014], [2.509, 8.99, 6.1], [9.158, 6.594, 12.974], [2.26, 10.498, 5.574], [3.116, 1.06, 10.46], [4.19, 7.248, 8.37], [8.236, 1.189, 9.276], [9.948, 6.637, 5.807], [6.011, 10.142, 7.741], [7.526, 5.428, 6.112], [3.866, 7.279, 9.962], [5.747, 3.474, 6.514], [5.531, 9.735, 12.871], [4.978, 2.168, 7.054], [1.441, 4.421, 16.37], [1.994, 1.657, 12.869], [4.911, 2.234, 8.697], [9.001, 5.64, 6.661], [6.542, 7.327, 12.655], [5.216, 6.1, 6.474], [1.629, 1.094, 7.998], [2.18, 2.06, 11.347], [0.963, 3.523, 8.161], [5.147, 8.191, 12.484], [9.17, 6.006, 9.803], [5.883, 0.775, 12.609], [5.408, 2.12, 15.322], [8.119, 7.48, 12.238], [3.673, 5.789, 10.624], [3.823, 7.749, 13.247], [8.492, 9.071, 12.478], [6.573, 4.87, 8.567], [2.074, 9.091, 7.652], [1.382, 1.679, 16.229], [5.582, 1.052, 11.024], [7.514, 1.053, 12.776], [5.264, 1.781, 13.686], [8.721, 0.123, 12.179], [6.244, 4.941, 6.96], [4.938, 7.596, 7.002], [1.471, 7.997, 8.647], [6.199, 8.6, 7.274], [1.042, 6.544, 6.123], [1.518, 5.007, 5.839], [0.704, 3.779, 6.559], [9.859, 9.301, 19.496], [3.012, 2.01, 18.549], [6.365, 6.484, 21.843], [9.865, 3.961, 21.653], [6.425, 3.698, 19.539], [8.115, 5.369, 22.136], [8.111, 9.248, 23.589], [6.455, 10.135, 17.801], [6.365, 3.96, 21.652], [8.032, 5.183, 20.025], [2.864, 6.484, 21.845], [9.715, 5.477, 18.022], [4.614, 5.37, 22.135], [1.113, 0.122, 22.121], [8.118, 6.809, 23.656], [0.952, 9.564, 14.798], [9.864, 1.241, 21.835], [3.756, 9.167, 17.627], [6.773, 4.686, 17.753], [5.001, 6.31, 15.851], [5.828, 2.115, 18.581], [4.612, 9.249, 23.593], [4.615, 6.808, 23.658], [1.086, 5.22, 20.007], [6.362, 9.212, 21.64], [4.613, 3.995, 23.604], [9.865, 6.487, 21.834], [4.612, 1.553, 23.65], [9.865, 9.215, 21.638], [6.365, 7.959, 23.226], [2.715, 4.102, 19.514], [5.851, 7.34, 18.646], [2.864, 9.21, 21.639], [6.673, 5.131, 15.787], [9.808, 4.025, 19.481], [9.307, 0.576, 15.182], [0.011, 6.926, 15.526], [1.113, 5.369, 22.134], [9.865, 7.957, 23.22], [1.115, 3.996, 23.606], [1.114, 1.553, 23.652], [0.94, 2.788, 19.688], [2.864, 7.958, 23.226], [2.864, 1.236, 21.834], [10.361, 3.069, 14.729], [4.494, 0.558, 18.043], [9.864, 2.703, 23.233], [6.364, 2.702, 23.232], [10.085, 2.823, 17.528], [0.638, 0.954, 14.31], [8.113, 3.995, 23.608], [9.83, 0.052, 17.861], [2.863, 3.96, 21.65], [4.61, 4.635, 19.951], [1.496, 5.615, 13.403], [4.613, 0.12, 22.12], [1.11, 6.808, 23.656], [6.364, 1.236, 21.837], [6.451, 9.14, 19.53], [1.09, 1.32, 18.418], [8.114, 1.553, 23.654], [4.146, 7.258, 17.434], [1.005, 10.474, 19.9], [5.032, 3.7, 15.504], [7.734, 6.795, 16.379], [1.113, 9.248, 23.592], [0.94, 6.38, 17.256], [8.114, 0.123, 22.12], [8.283, 7.987, 19.424], [8.124, 10.422, 19.958], [7.837, 6.415, 18.312], [2.864, 2.702, 23.23], [3.353, 5.046, 14.88], [8.268, 2.72, 19.451], [4.396, 4.8, 13.028], [9.726, 9.035, 16.063], [8.073, 4.381, 14.642], [2.875, 3.576, 11.244], [0.205, 8.109, 18.0], [6.958, 2.008, 15.817], [10.091, 0.746, 12.587], [1.535, 5.334, 11.454], [8.41, 2.378, 14.585], [7.88, 1.31, 17.8], [1.783, 7.683, 14.094], [4.847, 10.336, 19.967], [9.858, 5.368, 14.254], [2.862, 5.855, 18.242], [8.794, 8.894, 9.484], [2.55, 6.993, 15.985]]}, "structure_after_r2SCAN": {"cell_angstrom": [10.5, 10.5, 29.0], "elements": "O O Si O Si O O O O O Si Si O O O O O O O Si O O Si O O O O O Si O O O O Si O Si O Si O O Si O O O Si O O O Si O Si Si Si Si Si O O O O O O O O O Si Si Si Si O Si O Si Hf O O O Hf Hf O O O O O O Hf Hf O O O O O O O O O O O O O O O Hf Hf O O Hf Hf O O Hf Hf O O O Hf O O Hf Hf Hf O Hf O O O O O Hf O O Hf Hf O Hf O O O O Hf Hf O O Hf Hf Dy O O Dy O O O O O Mg Mg Dy Dy O Mg O Mg O", "tags": "000100110111100000111011001101010000010101100100101111111100111110000000112212212121222121111221222222112111122221221122112121122211211112121112111111111111111111", "positions_angstrom": [[3.497, 2.172, 6.439], [4.709, 10.22, 8.766], [0.591, 2.062, 8.801], [7.457, 2.511, 9.614], [2.102, 1.363, 6.449], [1.678, 7.81, 5.342], [0.877, 2.164, 10.388], [4.555, 1.072, 15.844], [9.574, 1.588, 8.458], [8.624, 0.116, 10.442], [6.974, 4.036, 9.884], [0.663, 2.983, 15.975], [5.679, 3.957, 10.821], [1.025, 2.388, 5.784], [9.637, 4.157, 6.532], [4.038, 8.484, 5.994], [7.383, 0.137, 8.408], [5.687, 0.768, 6.599], [4.991, 8.116, 10.772], [4.303, 4.508, 11.455], [0.176, 5.726, 10.226], [10.448, 8.305, 9.074], [4.582, 1.015, 9.755], [8.276, 4.795, 10.409], [1.365, 6.654, 7.722], [8.922, 6.267, 8.153], [8.342, 7.328, 10.492], [2.374, 7.869, 10.006], [2.509, 8.99, 6.1], [9.272, 6.606, 12.869], [2.26, 10.498, 5.574], [3.162, 1.03, 10.464], [4.19, 7.248, 8.37], [8.236, 1.189, 9.276], [9.948, 6.637, 5.807], [6.011, 10.142, 7.741], [7.526, 5.428, 6.112], [3.885, 7.286, 9.959], [5.747, 3.474, 6.514], [5.66, 9.715, 12.805], [4.978, 2.168, 7.054], [1.601, 4.276, 16.176], [2.065, 1.646, 12.837], [4.911, 2.234, 8.697], [9.001, 5.64, 6.661], [6.613, 7.288, 12.607], [5.216, 6.1, 6.474], [1.629, 1.094, 7.998], [2.233, 2.051, 11.325], [0.963, 3.523, 8.161], [5.234, 8.181, 12.424], [9.204, 6.015, 9.794], [5.987, 0.754, 12.509], [5.517, 2.102, 15.126], [8.182, 7.471, 12.187], [3.698, 5.776, 10.566], [3.885, 7.751, 13.124], [8.525, 9.054, 12.455], [6.573, 4.87, 8.567], [2.074, 9.091, 7.652], [1.515, 1.566, 15.974], [5.689, 0.991, 10.924], [7.616, 1.054, 12.67], [5.335, 1.828, 13.481], [8.801, 0.081, 12.108], [6.244, 4.941, 6.96], [4.938, 7.596, 7.002], [1.471, 7.997, 8.647], [6.199, 8.6, 7.274], [1.042, 6.544, 6.123], [1.518, 5.007, 5.839], [0.704, 3.779, 6.559], [10.028, 9.184, 19.201], [3.183, 1.922, 18.26], [6.545, 6.328, 21.513], [10.045, 3.805, 21.323], [6.595, 3.584, 19.203], [8.294, 5.212, 21.805], [8.29, 9.092, 23.259], [6.618, 10.019, 17.471], [6.545, 3.803, 21.321], [8.2, 5.058, 19.698], [3.044, 6.327, 21.514], [9.848, 5.325, 17.703], [4.794, 5.213, 21.805], [1.293, -0.035, 21.791], [8.298, 6.653, 23.325], [0.937, 9.398, 14.59], [10.044, 1.084, 21.505], [3.885, 9.093, 17.336], [6.93, 4.615, 17.414], [5.139, 6.306, 15.571], [6.005, 2.007, 18.241], [4.792, 9.092, 23.263], [4.794, 6.652, 23.328], [1.257, 5.086, 19.618], [6.541, 9.056, 21.309], [4.792, 3.839, 23.274], [10.044, 6.33, 21.503], [4.792, 1.397, 23.32], [10.044, 9.058, 21.307], [6.545, 7.802, 22.895], [2.907, 3.931, 19.192], [6.02, 7.241, 18.342], [3.044, 9.053, 21.309], [6.792, 5.131, 15.48], [9.969, 3.869, 19.173], [9.351, 0.485, 14.994], [0.153, 6.769, 15.352], [1.293, 5.213, 21.804], [10.044, 7.8, 22.89], [1.295, 3.839, 23.276], [1.294, 1.396, 23.322], [1.098, 2.629, 19.422], [3.044, 7.802, 22.896], [3.043, 1.079, 21.503], [10.439, 2.988, 14.528], [4.678, 0.456, 17.755], [10.044, 2.546, 22.903], [6.544, 2.545, 22.901], [10.224, 2.686, 17.28], [0.68, 0.795, 14.179], [8.293, 3.838, 23.277], [10.01, -0.1, 17.555], [3.042, 3.803, 21.32], [4.786, 4.494, 19.629], [1.559, 5.49, 13.254], [4.792, -0.037, 21.789], [1.289, 6.651, 23.325], [6.544, 1.08, 21.507], [6.634, 9.032, 19.214], [1.265, 1.183, 18.149], [8.294, 1.396, 23.323], [4.306, 7.193, 17.181], [1.196, 10.319, 19.59], [5.16, 3.675, 15.354], [7.927, 6.781, 16.081], [1.292, 9.091, 23.262], [1.108, 6.236, 17.089], [8.294, -0.034, 21.79], [8.451, 7.878, 19.096], [8.295, 10.304, 19.627], [8.023, 6.298, 18.013], [3.044, 2.545, 22.899], [3.439, 4.972, 14.799], [8.415, 2.592, 19.135], [4.495, 4.843, 12.955], [9.731, 8.792, 15.851], [8.155, 4.328, 14.323], [2.946, 3.554, 11.184], [0.346, 7.956, 17.754], [7.07, 1.942, 15.56], [10.207, 0.677, 12.402], [1.595, 5.244, 11.335], [8.501, 2.34, 14.338], [8.071, 1.178, 17.48], [1.842, 7.567, 13.913], [5.025, 10.213, 19.651], [9.984, 5.282, 14.07], [3.083, 5.709, 17.934], [8.759, 8.883, 9.377], [2.664, 6.903, 15.774]]}, "notes_on_the_results": {"known_limit": "Where our DFT code holds a lanthanide's 4f shell in the core, it uses pslibrary's PAW files with an added f projector. That projector was set by agreement with VASP, so a repeat in VASP isn't wholly independent. "}, "run_times": ["melt and quench of 2 cells with the learned potential PET-MAD, 64 runs (162 atoms): 2,444 to 7,464 s each on 4 vCPUs (AMD EPYC, Intel Xeon).", "r²SCAN relaxation in our DFT code, 128 runs (162 atoms): 111 to 1,557 s each on 16 vCPUs (AMD EPYC, Intel Xeon).", "HSE06 single point in our DFT code, 4 runs (162 atoms): 434 to 1,188 s each on 16 vCPUs (AMD EPYC, Intel Xeon)."]}